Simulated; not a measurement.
{"formula": "Ag9In2Ga", "space_group": "P4/mmm", "property": "relaxed structure and formation energy", "method": {"name": "r²SCAN", "program": "dft", "known_error": "On alloys and other crystals with few anions or none in our tests, it missed measured formation enthalpies by 0.05 eV per atom and volumes by 1.5% on average. Its competing phases and elements may have used any of our builds. Put on one zero, their energies agreed within 0.13 meV per atom in nine of ten, but about one magnetic run in fifty ended in another state."}, "notes": ["A learned potential took the relaxation's first steps, and DFT finished it. No distortion of lower symmetry was looked for, except any that an order of spins or orbitals brings, so the crystal may be unstable against one.", "The hull is built from a list of measured and predicted phases of these elements, in the same method. Most of those were relaxed by a learned potential and then loosely by DFT, which in a few left the potential's cell as it was.", "In our tests the cohesive energies of 22 transition metals missed by 0.4 eV per atom on average, and a compound carries its elements' errors in proportion.", "The states at the Fermi level are averaged over about 0.1 eV.", "A label such as Ag1 counts that element's sites, in the structure's order.", "The formation energy is relative to fcc Ag, tetragonal In and α-Ga.", "Our list of phases has no other structure of this formula, so none was compared."], "structure": {"cell": {"a": 4.136, "c": 12.545}, "sites": [["Ag", "1a", 0, 0, 0], ["Ag", "2e", 0, 0.5, 0.5], ["Ag", "2g", 0, 0, 0.3292], ["Ag", "4i", 0, 0.5, 0.1594], ["In", "2h", 0.5, 0.5, 0.3302], ["Ga", "1c", 0.5, 0.5, 0]], "relaxed_in": "r²SCAN", "before_relaxation": {"source": "a calculated one from the Alexandria database", "space_group": "P4/mmm", "cell": {"a": 4.239, "c": 12.294}, "sites": [["Ag", "1a", 0, 0, 0], ["Ag", "2e", 0, 0.5, 0.5], ["Ag", "2g", 0, 0, 0.3288], ["Ag", "4i", 0, 0.5, 0.1591], ["In", "2h", 0.5, 0.5, 0.3305], ["Ga", "1c", 0.5, 0.5, 0]]}}, "values": {"formation_energy_eV_per_atom": -0.019, "energy_above_hull_meV_per_atom": 22, "cohesive_energy_eV_per_atom": 2.81, "band_gap_eV": 0.0, "states_at_fermi_level_per_eV_per_atom": 0.32, "unenhanced_sommerfeld_coefficient_mJ_per_K2_per_mol_of_atoms": 0.75, "density_g_per_cm3": 9.83, "volume_Å3_per_atom": 17.88, "magnetic_order": "none", "dimensions_of_bonding": 3, "is_polar": false, "nearest_neighbours_Å": {"Ag–Ag": 2.88, "Ag–Ga": 2.88, "Ag–In": 2.92}, "neighbours": {"Ag1": "8 Ag at 2.88 Å and 4 Ga at 2.92 Å [cuboctahedron]", "Ag2": "8 Ag (4 at 2.92 and 4 at 2.98 Å) and 4 In at 2.97 Å [cuboctahedron]", "Ag3": "4 In at 2.92 Å and 8 Ag (4 at 2.97 and 4 at 2.98 Å) [cuboctahedron]", "Ag4": "8 Ag (2 at 2.88, 4 at 2.92 and 2 at 2.97 Å), 2 Ga at 2.88 Å and 2 In at 2.98 Å [cuboctahedron]", "In": "12 Ag (4 at 2.92, 4 at 2.97 and 4 at 2.98 Å) [cuboctahedron]", "Ga": "12 Ag (8 at 2.88 and 4 at 2.92 Å) [cuboctahedron]"}, "lowest_mixture_of_other_formulas": [{"formula": "Ag3In", "space_group": "Pmmn", "share_of_atoms": 0.667, "formation_energy_eV_per_atom": -0.054, "structure_is_by_analogy": true}, {"formula": "Ag3Ga", "space_group": "R3", "share_of_atoms": 0.333, "formation_energy_eV_per_atom": -0.014, "structure_is_by_analogy": true}], "energy_above_that_mixture_meV_per_atom": 22}, "notes_on_the_results": {"notes": ["No lower state came from starting with parallel spins."]}, "run_times": {"relaxation_and_ground_state": ["The learned potential PET-MAD, first guess at the structure, which DFT may not use (12 atoms): 10 s on 4 vCPUs (AMD EPYC).", "r²SCAN single point, 5 runs (12 atoms): from 11 s (144 k-points, light settings) to 22 s (384 k-points) on 4 vCPUs (AMD EPYC), summing to 87 s.", "r²SCAN relaxation, 2 runs (12 atoms, 7 steps): 15 s (384 k-points) and 18 s (243 k-points) on 16 vCPUs.", "r²SCAN single point with band energies (12 atoms, 196 k-points, bands at 121 k-points): 10 s on 16 vCPUs (AMD EPYC).", "Together these used 18 vCPU-minutes."]}}